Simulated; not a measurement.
{"formula": "MnNi2Cu", "space_group": "I-4m2", "property": "optical response and colour of a metal", "method": {"name": "r²SCAN", "program": "dft", "known_error": "In our tests on 21 metals, its reflectance near 633 nm missed the measured one by 4 percentage points in the median, but by 19 to 28 in copper, TiN and AuAl₂, and in an earlier test by 38 in VN."}, "notes": ["The spectrum is that of independent particles, without local fields or spin–orbit coupling. The free electrons' damping isn't calculated, but taken as 0.1 eV. The transitions between bands are smeared by 0.1 eV, and their lifetimes, which would smooth peaks and dips, are left out.", "A reflectance is a flat surface's at normal incidence, and the colour is that of its mirror reflection in daylight. They and ε are means over polarisations. The film is free-standing and has that mean ε, and the sunlight is AM1.5G. The sphere is far smaller than the wavelength, and a value for a range is a mean over photon energy.", "The lowest plasmon is taken as the first energy at which ε₁ rises through zero with an ε₂ under 2, or under 5 if that zero is sharp. The strongest peak of energy loss can lie far higher. Over 8 eV ε₁ often grazes zero, so the plasmon can be many eV wide, and another zero could have counted. Its energy hasn't been tested against measurement.", "The remaining notes are on the crystal's structure and ground state.", "r²SCAN can give a metal moments that are too large, or that the real one lacks, and can choose the wrong order."], "caution": "Some of these results are doubtful; see the notes after them.", "values": {"unscreened_plasma_energy_of_free_electrons_eV": 3.8, "least_unscreened_plasma_energy_over_polarisations_eV": 3.0, "polarisation_of_plasmon_and_onset": "across c", "lowest_plasmon_eV": 11.15, "interband_onset_eV": null, "reflectance_percent": {"450 nm": 61, "550 nm": 62, "633 nm": 65, "650 nm": 65}, "permittivity_at_633_nm": {"ε1": -8.4, "ε2": 27}, "interband_ε2": {"0.5 eV": 55, "0.75 eV": 40, "1 eV": 44, "1.25 eV": 53, "1.5 eV": 42, "2 eV": 26, "3 eV": 14, "5 eV": 7.1}, "plasmonic_quality_−ε1/ε2_at_633_nm": 0.31, "colour_CIELAB": {"L*": 83, "a*": 1, "b*": 1, "C*": 2}, "sunlight_absorbed_by_an_opaque_piece_percent": 35, "daylight_through_a_10_nm_film_percent": 18, "width_of_hyperbolic_range_eV": 0.0, "absorption_of_a_small_sphere_in_water_um2_per_um3": {"400 to 700 nm": 13, "700 to 1350 nm": 3.3}, "mean_interband_ε2_from_800_to_2500_nm": 46}, "structure": {"cell": {"a": 3.537, "c": 7.307}, "sites": [["Mn", "2a", 0, 0, 0], ["Ni", "2b", 0, 0, 0.5], ["Ni", "2c", 0, 0.5, 0.25], ["Cu", "2d", 0, 0.5, 0.75]], "relaxed_in": "r²SCAN", "starting_structure": "a calculated one from the Alexandria database"}, "ground_state": {"method": "r²SCAN", "program": "dft", "energy_above_hull_meV_per_atom": 77, "magnetic_order": "ferrimagnetic"}, "notes_on_the_results": {"notes": ["The free electrons' plasma energy is 3.80 eV (4.1 across c and 3.0 along c). The plasmon is given for light polarised across c, where the crystal conducts best. That polarisation's ε₁ first rises through zero at 0.80 eV, but with an ε₂ of 40 that is too damped to count as a plasmon. The lowest zero that is sharp, or has little loss, is the plasmon at 11.15 eV.", "Up to 8 eV, the mean ε₂ of the transitions between bands has a local peak of 53 at 1.2 eV. For light polarised across c, the ε₂ of the transitions between bands is already over 1 at 0.3 eV, the lowest energy that is looked at, so no onset is given. A clear window, in which it stays under 1 just above the plasmon, is looked for only where the plasmon lies under 5 eV.", "At 633 nm, by axis, ε is −3.5 + 28i across c and −18 + 25i along c. Depending on the polarisation, it reflects 61% across c and 73% along c, a contrast of 12 points.", "The absorption of a small sphere of it in water has no strong, clear peak between 0.5 and 5 eV, but rises to 74 μm² per μm³ by 5 eV. The sphere's plasmon needs ε₁ near −3.5 and a small ε₂.", "From 0.43 eV to 0.80 eV, ε₁ is negative for one polarisation and positive for another. But to count as hyperbolic it has to be larger in size than ε₂ in both, and no such range is 0.05 eV wide. Within that stretch it comes nearest at 0.67 eV, where ε is −16 + 43i across c and 18 + 52i along c.", "r²SCAN puts the filled d bands of Cu too high, so any transitions from them begin too low, in a true metal by some tenths of an eV. These are the figures of the magnetic order that is given, and can change much with that order. The plasma energy and colour can be far off if the moments are false. Its magnetic order, with its orbitals, has less symmetry than the structure, and so adds to any difference between polarisations. Domains, or warmth, would average that part out.", "The remaining notes are on the crystal's structure and ground state.", "Another structure of this formula, one from Alexandria in space group P4/mmm, lies 35 meV per atom below the crystal."]}, "run_times": {"this_property": ["r²SCAN single point with independent-particle optics (8 atoms, 968 k-points, 484-point k-mesh for the optics, 132 bands, k·p interpolation between the k-points, spin-polarised): 5.3 min on 4 vCPUs (Intel Xeon)."]}}